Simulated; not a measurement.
{"formula": "Rb2NpO3", "space_group": "Cmc2_1", "property": "effective masses", "method": {"name": "r²SCAN without spin–orbit coupling or phonons, as the bare bands' conductivity masses, averaged over each edge's carriers at 300 K", "program": "The DFT code and BoltzTraP2 26.3.1"}, "notes": ["A carrier's mass is the harmonic mean over directions.", "The distance to the next band is the least at one k-point, among the states within 0.1 eV of the edge.", "A density-of-states mass is that of one band with both spins which would hold as many carriers.", "The moments are held in their order, which a real crystal may have lost at 300 K. Another order, even of nearly the same energy, can halve or double a heavy mass.", "Values are capped at 50 mₑ. A heavier mass is only rough, and the interpolation's noise can make it far too light.", "In reality an actinide's 5f bands are much changed by spin–orbit coupling and by correlation, which are left out, so the figures for any edge that is made of them are only a rough guide.", "Coordinates of k are in the reciprocal axes of the conventional cell.", "The remaining notes are on the crystal's structure and ground state.", "A partly filled 5f shell has several states in r²SCAN, and a calculation can end in one that is up to 0.1 eV per atom above the lowest, with another gap and another ranking of the magnetic orders.", "The ground state's moments on neptunium are the spins alone, without the orbital moments that spin–orbit coupling brings. The real moments on neptunium, and their order, may be quite different, or they may vanish.", "r²SCAN puts the filled 5f levels of neptunium too high and the empty ones too low, so the real gap may be much wider than r²SCAN's, as it was by 1.5 to 2 eV in our tests of three dioxides.", "r²SCAN can choose the wrong magnetic order, or give one to a crystal that really has none."], "caution": "Some of these results are doubtful; see the notes after them.", "values": {"electron_mass_mₑ": 7.7, "electron_masses_by_direction_mₑ": {"along c": 2.6, "along a": "over 50", "along b": "over 50"}, "electron_density_of_states_mass_mₑ": 15, "effective_density_of_conduction_states_at_300_K_per_cm3": 1.4e+21, "conduction_bottom_at": "near k = (0.69, 0.38, 0.37)", "distance_to_the_next_conduction_band_of_its_spin_eV": 0.0, "distance_to_the_conduction_bottom_of_the_other_spin_eV": 0.25, "hole_mass_mₑ": 6.4, "hole_masses_by_direction_mₑ": {"along c": 2.1, "along a": "over 50", "along b": "over 50"}, "hole_density_of_states_mass_mₑ": 8.9, "effective_density_of_valence_states_at_300_K_per_cm3": 6.6e+20, "valence_top_at": "zone-boundary point k = (0.5, 0.5, 0)", "distance_to_the_next_valence_band_of_its_spin_eV": 0.34, "distance_to_the_valence_top_of_the_other_spin_eV": 2.31}, "structure": {"cell": {"a": 11.124, "b": 7.278, "c": 6.413}, "sites": [["Rb", "8b", 0.1621, 0.1356, 0], ["Np", "4a", 0, 0.409, 0.4573], ["O", "4a", 0, 0.1397, 0.3746], ["O", "8b", 0.1248, 0.4771, 0.7209]], "relaxed_in": "r²SCAN", "starting_structure": "a calculated one from the Alexandria database"}, "ground_state": {"method": "r²SCAN", "program": "dft", "energy_above_hull_meV_per_atom": 10, "magnetic_order": "ferromagnetic", "kind_of_order_is_decided_in_this_method": false}, "notes_on_the_results": {"notes": ["Electrons, whose edge lies at a point near k = (0.69, 0.38, 0.37): 2.61 mₑ along c, 260 along a and 300 along b, with a harmonic mean of 7.69. Their density-of-states mass, that of one band with both spins which would hold as many carriers as all their valleys do, is 14.9 mₑ. At the edge's own wavevector, the next band of its spin lies 0.09 eV higher. Among the states within 0.1 eV of the edge, that vertical distance falls to zero. The other spin's edge lies about 0.25 eV higher.", "Holes, whose edge lies at the zone-boundary point k = (0.5, 0.5, 0): 2.14 mₑ along c, 630 along a and 1300 along b, with a harmonic mean of 6.38. Their density-of-states mass, that of one band with both spins which would hold as many carriers as all their valleys do, is 8.88 mₑ. At the edge's own wavevector, the next band of its spin lies 0.49 eV lower. Among the states within 0.1 eV of the edge, that vertical distance falls to about 0.34 eV. The other spin's edge lies about 2.31 eV lower.", "HSE06 puts the conduction bottom at Γ, so the electrons' masses may differ from these.", "The gap of these bands, 0.85 eV, is well under HSE06's, 2.62, so their edges may be other states than the real ones, or have other shapes.", "The interpolation failed our checks on a uniform k-mesh of 192 points, so these masses are from one of 560, with any finer points near the band edges.", "The remaining notes are on the crystal's structure and ground state.", "The magnetic order is undecided, since the lowest states are too close to rank with confidence.", "A distortion to a lower symmetry strains the crystal by up to 0.6% and shifts atoms by up to 0.04 Å, which is averaged out in the structure that is given."], "on_the_method": {"known_error": "We have no test on magnets or on bands as narrow as its electrons' and holes', whose masses depend strongly on the functional, and whose real carriers often hop as small polarons."}}, "run_times": {"this_property": ["r²SCAN single point with band energies, 15 runs (12 atoms, 150 k-points, spin-polarised): from 61 s (bands at 1 k-point) to 8.7 min (bands at 366 k-points) on 16 vCPUs (Intel Xeon), summing to 56 min.", "BoltzTraP2, band interpolation and Boltzmann transport (12 atoms, 7 bands, 571 irreducible k-points): 6 s on 4 vCPUs (Intel Xeon).", "BoltzTraP2, band interpolation and Boltzmann transport (12 atoms, 7 bands, 1,972 irreducible k-points): 2.5 min on 32 vCPUs (AMD EPYC).", "Together these used 16 vCPU-hours."]}}